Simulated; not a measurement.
{"formula": "C19H15N3O3", "space_group": "P-1", "property": "electric field gradients and quadrupole couplings", "method": {"name": "r²SCAN+rVV10", "program": "dft", "known_error": "In our tests on 74 crystals, 83 quadrupole couplings of various elements lay typically 10% from the measured ones, and within 25% four times in five, though small ones can be far off."}, "notes": ["The gradients are for atoms at rest. Vzz is the tensor's principal value of largest size. A coupling is the size of eQVzz/h, for the isotope's tabulated quadrupole moment Q (Stone, IAEA, INDC(NDS)-0833, 2021). A site's number counts its element's sites in the structure's order.", "Our tests had no ²H, and no ¹⁴N in a molecule. Where water or a CH₃, NH₃ or NH₄ group turns, a measured coupling is an average, and can be far smaller.", "The remaining notes are on the crystal's structure and ground state.", "In a crystal of molecules, the gap in r²SCAN+rVV10 was typically 35 to 45% narrower than by G₀W₀ in our tests."], "values": {"sites": {"C1": {"Vzz_1e21_V_per_m2": 3.11, "asymmetry": 0.05}, "C2": {"Vzz_1e21_V_per_m2": 3.04, "asymmetry": 0.12}, "C3": {"Vzz_1e21_V_per_m2": -3.74, "asymmetry": 0.07}, "C4": {"Vzz_1e21_V_per_m2": 2.84, "asymmetry": 0.19}, "C5": {"Vzz_1e21_V_per_m2": 2.87, "asymmetry": 0.16}, "C6": {"Vzz_1e21_V_per_m2": 3.32, "asymmetry": 0.03}, "C7": {"Vzz_1e21_V_per_m2": 3.03, "asymmetry": 0.07}, "C8": {"Vzz_1e21_V_per_m2": 2.66, "asymmetry": 0.21}, "C9": {"Vzz_1e21_V_per_m2": 2.85, "asymmetry": 0.22}, "C10": {"Vzz_1e21_V_per_m2": 2.26, "asymmetry": 0.8}, "C11": {"Vzz_1e21_V_per_m2": 2.94, "asymmetry": 0.22}, "C12": {"Vzz_1e21_V_per_m2": 1.42, "asymmetry": 0.26}, "C13": {"Vzz_1e21_V_per_m2": 1.62, "asymmetry": 0.68}, "C14": {"Vzz_1e21_V_per_m2": 3.22, "asymmetry": 0.17}, "C15": {"Vzz_1e21_V_per_m2": 2.07, "asymmetry": 0.8}, "C16": {"Vzz_1e21_V_per_m2": 3.3, "asymmetry": 0.17}, "C17": {"Vzz_1e21_V_per_m2": 1.67, "asymmetry": 0.75}, "C18": {"Vzz_1e21_V_per_m2": 2.42, "asymmetry": 0.63}, "C19": {"Vzz_1e21_V_per_m2": 3.96, "asymmetry": 0.12}, "H1": {"Vzz_1e21_V_per_m2": 2.91, "asymmetry": 0.06, "isotope": "2H", "quadrupole_coupling_size_MHz": 0.201, "highest_NQR_line_MHz": 0.154}, "H2": {"Vzz_1e21_V_per_m2": 2.88, "asymmetry": 0.06, "isotope": "2H", "quadrupole_coupling_size_MHz": 0.199, "highest_NQR_line_MHz": 0.153}, "H3": {"Vzz_1e21_V_per_m2": 2.91, "asymmetry": 0.06, "isotope": "2H", "quadrupole_coupling_size_MHz": 0.201, "highest_NQR_line_MHz": 0.154}, "H4": {"Vzz_1e21_V_per_m2": 2.83, "asymmetry": 0.04, "isotope": "2H", "quadrupole_coupling_size_MHz": 0.195, "highest_NQR_line_MHz": 0.149}, "H5": {"Vzz_1e21_V_per_m2": 2.88, "asymmetry": 0.06, "isotope": "2H", "quadrupole_coupling_size_MHz": 0.199, "highest_NQR_line_MHz": 0.152}, "H6": {"Vzz_1e21_V_per_m2": 2.82, "asymmetry": 0.08, "isotope": "2H", "quadrupole_coupling_size_MHz": 0.195, "highest_NQR_line_MHz": 0.15}, "H7": {"Vzz_1e21_V_per_m2": 2.91, "asymmetry": 0.06, "isotope": "2H", "quadrupole_coupling_size_MHz": 0.201, "highest_NQR_line_MHz": 0.154}, "H8": {"Vzz_1e21_V_per_m2": 2.64, "asymmetry": 0.04, "isotope": "2H", "quadrupole_coupling_size_MHz": 0.182, "highest_NQR_line_MHz": 0.139}, "H9": {"Vzz_1e21_V_per_m2": 3.33, "asymmetry": 0.17, "isotope": "2H", "quadrupole_coupling_size_MHz": 0.23, "highest_NQR_line_MHz": 0.182}, "H10": {"Vzz_1e21_V_per_m2": 2.87, "asymmetry": 0.07, "isotope": "2H", "quadrupole_coupling_size_MHz": 0.198, "highest_NQR_line_MHz": 0.152}, "H11": {"Vzz_1e21_V_per_m2": 2.93, "asymmetry": 0.07, "isotope": "2H", "quadrupole_coupling_size_MHz": 0.202, "highest_NQR_line_MHz": 0.155}, "H12": {"Vzz_1e21_V_per_m2": 2.75, "asymmetry": 0.06, "isotope": "2H", "quadrupole_coupling_size_MHz": 0.19, "highest_NQR_line_MHz": 0.146}, "H13": {"Vzz_1e21_V_per_m2": 2.81, "asymmetry": 0.08, "isotope": "2H", "quadrupole_coupling_size_MHz": 0.194, "highest_NQR_line_MHz": 0.15}, "H14": {"Vzz_1e21_V_per_m2": 2.99, "asymmetry": 0.17, "isotope": "2H", "quadrupole_coupling_size_MHz": 0.207, "highest_NQR_line_MHz": 0.164}, "H15": {"Vzz_1e21_V_per_m2": 2.65, "asymmetry": 0.01, "isotope": "2H", "quadrupole_coupling_size_MHz": 0.183, "highest_NQR_line_MHz": 0.137}, "O1": {"Vzz_1e21_V_per_m2": -21.5, "asymmetry": 0.8, "isotope": "17O", "quadrupole_coupling_size_MHz": 13.3, "highest_NQR_line_MHz": 3.64}, "O2": {"Vzz_1e21_V_per_m2": -22.7, "asymmetry": 0.63, "isotope": "17O", "quadrupole_coupling_size_MHz": 14.0, "highest_NQR_line_MHz": 3.95}, "O3": {"Vzz_1e21_V_per_m2": -13.7, "asymmetry": 0.33, "isotope": "17O", "quadrupole_coupling_size_MHz": 8.48, "highest_NQR_line_MHz": 2.49}, "N1": {"Vzz_1e21_V_per_m2": -7.53, "asymmetry": 0.01, "Vzz_axis": "towards a neighbouring C", "isotope": "14N", "quadrupole_coupling_size_MHz": 3.72, "highest_NQR_line_MHz": 2.8}, "N2": {"Vzz_1e21_V_per_m2": -2.02, "asymmetry": 0.36, "Vzz_axis": "at 60° to its shortest bond (to O)", "isotope": "14N", "quadrupole_coupling_size_MHz": 0.998, "highest_NQR_line_MHz": 0.839}, "N3": {"Vzz_1e21_V_per_m2": -6.08, "asymmetry": 0.38, "Vzz_axis": "at 87° to the line to its nearest atom, an H", "isotope": "14N", "quadrupole_coupling_size_MHz": 3.0, "highest_NQR_line_MHz": 2.54}}}, "structure": {"cell": {"a": 7.016, "b": 7.405, "c": 15.069, "alpha": 102.03, "beta": 95.19, "gamma": 100.51}, "sites": [["C", "2i", -0.013, 0.111, 0.2202], ["C", "2i", 0.0198, 0.1139, 0.1308], ["C", "2i", 0.0888, 0.6623, 0.1154], ["C", "2i", 0.0977, 0.2495, 0.2924], ["C", "2i", 0.1604, 0.2561, 0.1137], ["C", "2i", 0.1872, 0.7377, 0.4811], ["C", "2i", 0.2016, 0.9269, 0.4791], ["C", "2i", 0.2375, 0.3927, 0.2752], ["C", "2i", 0.2707, 0.6906, 0.5582], ["C", "2i", 0.2681, 0.3986, 0.1857], ["C", "2i", 0.2942, 0.068, 0.554], ["C", "2i", 0.2953, 0.7262, 0.1489], ["C", "2i", 0.3281, 0.8583, 0.2447], ["C", "2i", 0.3668, 0.8313, 0.633], ["C", "2i", 0.3763, 0.0218, 0.6323], ["C", "2i", 0.3993, 0.8346, 0.0823], ["C", "2i", 0.4037, 0.5622, 0.1635], ["C", "2i", 0.4401, 0.3277, 0.7592], ["C", "2i", 0.479, 0.1644, 0.7125], ["H", "2i", 0.0667, 0.9941, 0.9255], ["H", "2i", 0.0732, 0.2475, 0.3623], ["H", "2i", 0.1238, 0.9994, 0.767], ["H", "2i", 0.1091, 0.6291, 0.4229], ["H", "2i", 0.1363, 0.964, 0.4192], ["H", "2i", 0.1849, 0.2598, 0.044], ["H", "2i", 0.2579, 0.5436, 0.561], ["H", "2i", 0.2134, 0.8132, 0.2848], ["H", "2i", 0.2507, 0.6352, 0.9688], ["H", "2i", 0.3224, 0.5011, 0.332], ["H", "2i", 0.3041, 0.2147, 0.552], ["H", "2i", 0.3261, 1.003, 0.2412], ["H", "2i", 0.4257, 0.7938, 0.6941], ["H", "2i", 0.4054, 0.8316, 0.948], ["H", "2i", 0.4669, 0.5103, 0.1019], ["O", "2i", 0.1253, 0.3042, 0.6924], ["O", "2i", 0.2806, 0.5696, 0.7822], ["O", "2i", 0.4811, 0.0176, 0.8852], ["N", "2i", 0.0761, 0.3807, 0.9117], ["N", "2i", 0.2714, 0.4045, 0.7428], ["N", "2i", 0.3538, 0.7553, 0.9933]], "relaxed_in": "r²SCAN+rVV10", "starting_structure": "a measured one from the Crystallography Open Database"}, "ground_state": {"method": "r²SCAN+rVV10", "program": "dft", "energy_above_hull_meV_per_atom": 302, "magnetic_order": "none"}, "notes_on_the_results": {"notes": ["By Löwdin's projections, N1's p orbital along the axis of Vzz holds 1.48 electrons, and the two across it 1.13 each on average; N2's p orbital along the axis of Vzz holds 1.12 electrons, and the two across it 1.07 each on average; N3's p orbital along the axis of Vzz holds 1.62 electrons, and the two across it 1.30 each on average. These counts move charge from anions to cations, so they compare only between sites with like neighbours, and to about 0.03 electron. In our tests such counts followed large changes of a gradient, but not always those of about 10%.", "The remaining notes are on the crystal's structure and ground state.", "Its volume ends 8% smaller than in the measured structure from which it began. The calculation leaves out thermal and zero-point expansion."]}, "run_times": {"this_property": ["r²SCAN+rVV10 single point with electric field gradients (80 atoms, 60 k-points): 20 s on 16 vCPUs (AMD EPYC).", "r²SCAN+rVV10 single point (80 atoms, 60 k-points): 33 s on 16 vCPUs (AMD EPYC).", "Together these used 14 vCPU-minutes."]}}